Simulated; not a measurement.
{"formula": "KHoBeF6", "space_group": "P2_1/m", "property": "electronic permittivity and Born charges", "method": {"name": "HSE06 perturbation theory, with the ions held, on the structure from r²SCAN", "program": "our DFT code", "known_error": "In our tests of HSE06 on 19 crystals without moments, the electronic permittivity was typically 2% from the measured one, and at worst 35% too low, but no tested crystal had 4f in the core."}, "notes": ["The indices and the reflectance, at normal incidence, hold well below the gap and above the vibrations, and the polarisability is by Clausius and Mossotti's relation. A single permittivity is a mean over directions, and the single index and the reflectance follow from the mean electronic permittivity. The principal indices are listed lowest first, and the birefringence is their spread.", "Tensors have x along a and y in the plane of a and b, and a Born tensor is that of the atom at its site's listed position, with a row for each direction of the field. An element's sites are numbered in the structure's order.", "The structure's stability wasn't tested in HSE06.", "The remaining notes are on the crystal's structure and ground state.", "Ho is calculated as trivalent, with its 4f electrons held in the core, so their moment and levels are left out. Its PAW file is pslibrary's, regenerated with an added f projector that was set by agreement with VASP.", "The gap in r²SCAN is usually too narrow, but the 4f levels that are left out, above all Pr's and Tb's, can really lie inside a wide gap, and make the real one narrower still."], "structure": {"cell": {"a": 6.29, "b": 5.781, "c": 6.936, "beta": 112.89}, "sites": [["K", "2e", 0.0701, 0.25, 0.2078], ["Ho", "2e", 0.3867, 0.25, 0.8212], ["Be", "2e", 0.7668, 0.25, 0.5357], ["F", "2e", 0.5509, 0.25, 0.5856], ["F", "2e", 0.9878, 0.25, 0.7413], ["F", "4f", 0.2291, 0.5351, 0.5964], ["F", "4f", 0.3202, 0.5019, 0.0377]], "relaxed_in": "r²SCAN", "starting_structure": "a calculated one from the Materials Project"}, "values": {"electronic_permittivity": 2.08, "refractive_index": 1.44, "principal_refractive_indices": [1.434, 1.436, 1.451], "birefringence": 0.017, "reflectance_below_the_gap": 0.033, "electronic_polarisability_Å3_per_formula_unit": 7.32, "electronic_permittivity_tensor": [[2.06, 0, 0], [0, 2.11, 0], [0, 0, 2.06]], "born_charges_e": [{"site": "K", "mean": 1.21, "tensor": [[1.26, 0, -0.02], [0, 1.19, 0], [-0.03, 0, 1.17]]}, {"site": "Ho", "mean": 3.57, "tensor": [[3.37, 0, -0.03], [0, 3.83, 0], [0.08, 0, 3.51]]}, {"site": "Be", "mean": 1.94, "tensor": [[1.95, 0, 0.1], [0, 1.94, 0], [-0.16, 0, 1.93]]}, {"site": "F1", "mean": -1.08, "tensor": [[-1.52, 0, 0.36], [0, -0.71, 0], [0.43, 0, -1.01]]}, {"site": "F2", "mean": -1.09, "tensor": [[-1.33, 0, -0.37], [0, -0.83, 0], [-0.32, 0, -1.11]]}, {"site": "F3", "mean": -1.11, "tensor": [[-0.76, 0.01, -0.02], [-0.01, -1.4, 0.49], [0.02, 0.48, -1.17]]}, {"site": "F4", "mean": -1.16, "tensor": [[-1.1, -0.09, -0.01], [-0.1, -1.31, -0.38], [-0.03, -0.38, -1.08]]}]}, "ground_state": {"method": "r²SCAN", "program": "our DFT code", "energy_above_hull_meV_per_atom": 0, "magnetic_order_without_4f_moments": "none"}, "run_times": {"this_property": ["Our DFT code, HSE06 single point (18 atoms, 18 k-points): 44 s on 16 vCPUs (AMD EPYC).", "Our DFT code, HSE06 DFPT permittivity and Born charges with their ground state (18 atoms, 18 k-points): 3.4 min on 16 vCPUs (AMD EPYC).", "Together these used 67 vCPU-minutes."]}}